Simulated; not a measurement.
{"formula": "Ta2Pd3Se8", "space_group": "Pbam", "property": "point defect", "of": {"defect": "N on Se's site", "site": ["Se", "4g", 0.0322, 0.8434, 0]}, "method": {"name": "HSE06 supercell at one k-point, with the atoms held where r²SCAN left them after a search in PBEsol, and corrected for its size", "program": "VASP 6.6.1, with our DFT code for the band gap and the permittivities, and pydefect 0.10.1 for the correction"}, "notes": ["Only the nearest neighbours are listed, so longer bonds may be left out."], "values": {"host_band_gap_eV": 1.24, "stable_charges": [1, -1], "transition_levels": [{"charges": "+1/-1", "above_valence_band_eV": 0.46, "below_conduction_band_eV": 0.77}]}, "structure": {"cell": {"a": 11.053, "b": 15.456, "c": 3.583}, "sites": [["Pd", "2a", 0, 0, 0], ["Pd", "4g", 0.1406, 0.2782, 0], ["Ta", "4h", 0.2007, 0.8769, 0.5], ["Se", "4g", 0.0322, 0.8434, 0], ["Se", "4g", 0.2223, 0.9996, 0], ["Se", "4h", 0.0679, 0.3759, 0.5], ["Se", "4h", 0.2334, 0.7134, 0.5]], "relaxed_in": "r²SCAN", "starting_structure": "a calculated one from the Materials Project"}, "ground_state": {"method": "r²SCAN", "program": "our DFT code", "energy_above_hull_meV_per_atom": 0, "magnetic_order": "none"}, "notes_on_the_results": {"notes": ["Charges from +1 to −1 were calculated, in a supercell of 78 atoms whose images lie 10.7 Å apart. There, at one mean-value k-point, away from Γ, VASP relaxed twelve defect structures with PBEsol, and then, with r²SCAN, the best at each charge that the defect held. A relaxation stops, often at its first step in the second functional, once it is predicted to gain under 4 meV more in the first or 8 meV in the second, and that gain is counted. One that runs out of steps may have up to 50 meV left. The size correction (after Kumagai and Oba) uses a static permittivity of 11.5 to 17.7 by axis. Of three sites it is on the one that is lowest at a charge of −1, by 0.42 and 0.44 eV in PBEsol. Its other charges were started only there, and on another site its levels may differ. Of the four sites that Se has, only three were calculated.", "VASP then ran HSE06 on two of the defect's structures and on the perfect cell, with the atoms held. Those are the states that were stable in r²SCAN or might become so, and the hybrid hasn't tested any other charge. The valence-band top is the perfect cell's highest level, moved by r²SCAN's step from its k-point to the true top, and the gap of 1.2 eV is HSE06's by our DFT code. These values leave out spin–orbit coupling, which narrows the ground state's gap by 0.02 eV.", "As the Fermi level rises through the gap, the defect's charge goes from +1 to −1. (+1/−1) lies 0.46 eV above the valence-band top and 0.77 eV below the conduction-band bottom. It takes more than one electron at once (negative U), and there the charge 0 lies 0.39 eV higher by a hydrogen-like estimate.", "Counting from the valence-band top, the study from r²SCAN's energies, in the same gap, has (+1/−1) at 0.41 eV.", "At a charge of −1, it has 2 Ta at 1.99 Å and 1 Pd at 2.13 Å, where Se had 2 Pd at 2.45 to 2.68 Å and 2 Ta at 2.64 Å (of which 1 Pd is now 3.43 Å away), and lies 0.7 Å off the site. At a charge of +1, it has 2 Ta at 2.04 Å, 1 Se at 2.06 Å and 1 Pd at 2.20 Å, where Se had 2 Pd at 2.45 to 2.68 Å and 2 Ta at 2.64 Å (of which 1 Pd is now 4.09 Å away), and lies 1.3 Å off the site.", "The remaining notes are on the crystal's structure and ground state.", "At its size, the gap in r²SCAN is typically 20 to 40% too narrow, by our tests, and can be under half the real one."], "on_the_method": {"known_error": "Only two deep acceptors' levels were checked, which were 0.06 and 0.13 eV deeper than measured."}}, "run_times": {"this_property": ["Our DFT code, r²SCAN single point (26 atoms, 20 k-points): 28 s on 4 vCPUs (AMD EPYC).", "Our DFT code, HSE06 single point with band energies (26 atoms, 24 k-points, bands at 5 k-points): 6.0 min on 32 vCPUs (AMD EPYC).", "Our DFT code, HSE06 single point (26 atoms, 24 k-points): 4.1 min on 32 vCPUs (AMD EPYC).", "Our DFT code, r²SCAN single point with band energies (26 atoms, 32 k-points, bands at 4 k-points): 44 s on 4 vCPUs (AMD EPYC).", "Our DFT code, r²SCAN DFPT Γ-point phonons, permittivity and Born charges with their ground state (26 atoms, 40 k-points, 144-point k-mesh for the density and further k-points of its own for the field's response): 18 s on one H100 GPU.", "pydefect, finite-size charge corrections, 13 runs: 2 to 6 s each on 4 vCPUs, summing to 32 s.", "Its runs, timed or not, include those on the perfect crystal, and the semilocal search for the defect's structures."]}}